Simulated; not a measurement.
{"formula": "CuInO2", "space_group": "R-3m", "property": "core-level shift in X-ray photoemission", "of": {"line": "In 3d", "reference": "indium, in space group 139"}, "method": {"name": "r²SCAN without spin–orbit coupling, with a core electron taken out of one atom in a supercell of 64 atoms, and the valence electrons relaxed (ΔSCF). Our own script subtracts the reference crystal's result", "program": "VASP 6.6.1, with our DFT code and pydefect 0.10.1 for a charged supercell's images", "known_error": "In our tests on 16 lines of oxides with a gap, 11 shifts were 0.4 to 1.5 eV above the measured ones, by 1.1 on average, and the others, which were Ti's and those of the narrow-gap Bi₂O₂Se, were up to 0.8 below them."}, "notes": ["The hole leaves the supercell charged. The screening part includes a correction of +0.43 eV for its periodic images, with the electrons' permittivity of 4.4 to 5.3 that our DFT code gives in r²SCAN.", "Counted from the valence band's top, as the known error's measurements of such crystals are too, a shift tells as much of that top as of the atom's charge. Counted from the Fermi level, as most spectra are, the line would lie higher by up to that top's real distance from the conduction band. The top is r²SCAN's, whose error differs between kinds of state, so a small shift between two crystals with unlike tops may be the functional's.", "A positive shift is a higher binding energy than the reference's. The initial-state part is from the level's depth in the ground state, and the screening part is positive where the hole is screened less well than in the reference. Satellites, vibrations and surfaces are left out.", "The level's depth is from the crystal's own cell, and the screening part from two runs of the supercell with the same settings, with the hole and without. There the hole's atom is a species of its own, and the others may have softer PAW files.", "The reference was calculated at its measured structure.", "The remaining notes are on the crystal's structure and ground state.", "r²SCAN binds monovalent Cu in oxides too weakly against divalent Cu and the metal, by about 0.1 eV for each Cu atom in our test against measurement. So it makes Cu₂O unstable against CuO and Cu, though the real one is stable.", "r²SCAN puts Cu's and Ag's filled d levels too high, so such a compound's gap is typically 0.8 to 1.5 eV too narrow, and can close."], "values": {"binding_energy_from_the_valence_band_top_eV": 444.2, "binding_energy_shift_eV": 0.3, "initial_state_part_eV": -1.25, "screening_part_eV": 1.55, "counted_from": "the valence band's top", "reference_counted_from": "the Fermi level"}, "structure": {"cell": {"a": 3.307, "c": 17.317}, "sites": [["Cu", "3a", 0, 0, 0], ["In", "3b", 0, 0, 0.5], ["O", "6c", 0, 0, 0.1056]], "relaxed_in": "r²SCAN", "starting_structure": "a measured one from the Crystallography Open Database"}, "ground_state": {"method": "r²SCAN", "program": "our DFT code", "energy_above_hull_meV_per_atom": 21, "magnetic_order": "none"}, "run_times": {"this_property": ["Our DFT code, r²SCAN DFPT permittivity and Born charges with their ground state (4 atoms, 578 k-points): 55 s on 4 vCPUs (AMD EPYC).", "pydefect, image-charge correction: 1 s on 4 vCPUs (AMD EPYC).", "Its runs, timed or not, include those on its reference."]}}